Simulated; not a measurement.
{"formula": "Na2SO4", "space_group": "Fddd", "property": "surface energy and band edges", "of": {"face": "(0 0 1)", "termination": "2 O, with Na2S at 0.84 Å beneath it as cut"}, "method": {"name": "r²SCAN on a slab, with HSE06 for the band edges that are marked so", "program": "dft", "known_error": "In our tests on ten faces, ionisation energies were on average 0.4 eV off in HSE06 and 0.8 in r²SCAN, and up to 1.1 and 1.7 too low (MgO), and seven faces' affinities 0.3 and 0.4 eV off on average, and up to 0.9 and 1.2; the surface energy is untested."}, "notes": ["The band edges are the crystal's own, and leave out the face's states in the gap.", "The cut breaks 14.0 Na–O (2.32 Å) bonds per nm², for the two new faces together.", "The slab is bare and stoichiometric. A learned potential (PET-OMat) chose its cut and starting positions, from which r²SCAN relaxed it, with its middle held. A reconstruction may have been missed.", "The remaining notes are on the crystal's structure and ground state.", "The gap in r²SCAN is typically 20 to 30% too narrow, by our tests."], "structure": {"origin_choice": 2, "cell": {"a": 5.855, "b": 9.73, "c": 12.268}, "sites": [["Na", "16f", 0.125, 0.4401, 0.125], ["S", "8a", 0.125, 0.125, 0.125], ["O", "32h", 0.0213, 0.285, 0.4433]], "relaxed_in": "r²SCAN", "starting_structure": "a measured one from the Crystallography Open Database", "slab": {"atoms": 42, "thickness_A": 18.4, "surface_cell": {"a": 5.68, "b": 5.68, "gamma": 117.9}}}, "values": {"surface_energy_J_per_m2": 0.39, "ionisation_energy_eV": 7.4, "electron_affinity_eV": 1.46, "ionisation_energy_hse06_eV": 8.29, "electron_affinity_hse06_eV": 1.18, "gap_at_face_eV": 5.78, "empty_surface_states_below_conduction_bottom_eV": 0.15, "tensile_surface_stress_averaged_over_directions_N_per_m": 0.7, "outer_atoms_move_out_from_slab_middle_A": {"O": 0.01}}, "ground_state": {"method": "r²SCAN", "program": "dft", "energy_above_hull_meV_per_atom": 0, "magnetic_order": "none"}, "run_times": {"this_property": ["The learned potential PET-OMat, first guess at the structure, which DFT may not use (14 atoms): 14 s on 4 vCPUs (AMD EPYC).", "The learned potential PET-OMat, screening and relaxations of candidate slabs, 3 runs (at most 128 atoms): from 79 s (1 face) to 7.7 min (13 faces) on 16 vCPUs (AMD EPYC), summing to 11 min.", "r²SCAN relaxation in a fixed cell, 6 runs (9 k-points, cell with vacuum): from 10 s (28 atoms, 4 steps) to 23 s (70 atoms, 5 steps) on 16 vCPUs (AMD EPYC), summing to 1.7 min.", "r²SCAN single point, 6 runs (cell with vacuum): from 7 s (42 atoms, 16 k-points) to 23 s (70 atoms, 12 k-points) on 16 vCPUs (AMD EPYC), summing to 85 s.", "r²SCAN single point, 6 runs: from 5 s (14 atoms, 60 k-points) to 79 s (28 atoms, 16 k-points, cell with vacuum) on 4 vCPUs, summing to 2.2 min.", "r²SCAN single point with band energies, 3 runs (cell with vacuum): from 30 s (42 atoms, 16 k-points, bands at 38 k-points) to 59 s (70 atoms, 12 k-points, bands at 29 k-points) on 16 vCPUs (AMD EPYC), summing to 2.3 min.", "r²SCAN single point with band energies, 2 runs (14 atoms, bands at 1 k-point): 6 s (32 k-points) and 15 s (45 k-points) on 4 vCPUs.", "HSE06 single point with band energies (14 atoms, 32 k-points, bands at 2 k-points): 14 s on 16 vCPUs (AMD EPYC).", "HSE06 single point, 3 runs (cell with vacuum): from 24 s (28 atoms, 9 k-points) to 54 s (42 atoms, 6 k-points) on 16 vCPUs (AMD EPYC), summing to 1.8 min.", "Together these used 5.0 vCPU-hours.", "These runs were for 3 cuts of its faces together."]}}